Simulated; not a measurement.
{"material": "amorphous SiO₂/largely crystalline HfO₂ with an oxide layer of Po, at 3.6×10¹⁴ cations/cm²", "family": "thinner and thicker dipole layers between amorphous silica and largely crystalline hafnia", "design": {"dopant": "Po", "codopant": null, "share": 50, "cations": 4}, "added_cations_1e14_per_cm2": {"Po": 3.63}, "method": "Learned potentials made this structure. NEP89 quenched the two films, and PET-MAD relaxed them, and then, with every mass set to 25 u, melted the middle of the stack at 5000 K, held it at 3200 K for 4.5 ps, cooled it to 1400 K in 9 ps and then to 100 K, and relaxed it. r²SCAN at 500 eV (PAW, Γ point, dipole correction) then relaxed it for up to 12 steps, towards 0.12 eV/Å. Atoms tagged 0 stayed where the potentials put them, and those tagged 2 moved as one body. The undoped stacks' and crystalline oxides' values were calculated beforehand in the DFT code, with the same PAW files. A threshold shift is the vacuum step of a blank, which is the same stack with a layer of HfO₂, less this stack's. The blank's layer has as many cations as this one. What HSE06 adds to the blank is taken from a blank with eight. No cell was tested for whether bonds still join the silica to the hafnia.", "check_against_measurements": "At this dose the method failed its check. With La, Al and Y, mean shifts from the blank were 0.165 V off, where predicting no shift gives 0.166, though the three came out in the measured order. From the stack with no layer, which wasn't the check's zero, they were 0.05 V off. The measured values were interpolated or scaled from other doses, and the other elements and quantities are unchecked at this one. No measured shift was compared for Po.", "limits": "There is no silicon channel, gate metal or fixed charge, and the layer was put at the interface by hand. The potentials have no explicit long-range electrostatics. PET-MAD's energies favour large dipoles more than r²SCAN's do, so it probably exaggerates differences between layers. The slab's free faces can set its gap. The melt's height is fixed by an assumed volume for each oxide, which the added thickness mostly repeats.", "note": "This is one small glass. Its step scatters from glass to glass by 0.6 to 1.2 V, depending on the layer, so only the mean of many is a prediction. A state's shares are as the DFT code divides it among the atoms, and another division would give other shares.", "zero_of_the_shifts": "The blank only adds HfO₂ to HfO₂, which should shift nothing, yet its vacuum step lies 0.21 ± 0.05 V from that of the stack with no layer, for an unknown cause. So the zero of these shifts is unsure by about that much, and those from the blank were mostly more negative than the measured ones.", "threshold_shift_of_all_cells_V": {"mean": -0.795, "standard_error": 0.072, "cells": 125, "mean_from_the_stack_with_no_layer": -0.567}, "r2SCAN": {"vacuum_step_hafnia_less_silica_eV": -0.324, "slab_gap_eV": 2.202, "highest_filled_state_shares": {"O": 0.96, "Si": 0.0, "Hf": 0.04, "Po": 0.0}, "lowest_empty_state_shares": {"O": 0.47, "Si": 0.03, "Hf": 0.01, "Po": 0.49}, "threshold_shift_V": -1.275, "largest_force_left_eV_per_angstrom": 0.317, "dopants": {"Po": {"effective_coordination_number": 4.19, "oxygen_bond_angstrom": 2.102, "share_of_its_oxygens_on_Si": 0.61, "share_of_its_oxygens_on_Hf": 0.61}}, "Si_O_Si_bridges": 36, "oxygens_on_one_Si": 24, "O_O_bonds": 0}, "structure_from_the_learned_potentials": {"cell_angstrom": [10.5, 10.5, 28.0], "elements": "O O Si O O Si O Si Si O O O Si O O O O O O O O O O Si O O O O O Si Si O Si Si O O O O Si O O O O Si Si O Si Si Si O O Si Si O Si O O O Si O O O Si O Si O O Si O O O Si O O Hf O O O Hf O Hf O O O O O O Hf O O Hf O O O O O Hf O Hf O Hf O Hf O Hf Hf O Hf Hf Hf O Hf O O Hf O O Hf O Hf O Hf O O O O O O O O Hf Hf O Hf O O O O Hf O Hf O O O O O O Po O O Po Po Po O O O", "tags": "101110010000011110111100011001100101111000100010100000101101001000011010121221211211122112111121122211222212222121212122112212211112111222211212111111111111", "positions_angstrom": [[9.298, 8.583, 14.079], [4.267, 9.809, 8.745], [1.143, 4.693, 10.535], [9.9, 3.758, 14.602], [2.974, 1.434, 9.711], [1.011, 0.326, 6.697], [6.202, 9.382, 6.824], [6.415, 3.052, 11.139], [4.406, 6.244, 7.166], [1.91, 1.123, 5.596], [3.037, 5.492, 7.557], [6.726, 3.792, 5.136], [10.164, 8.204, 6.585], [0.978, 6.266, 10.067], [0.285, 6.203, 14.19], [6.691, 9.694, 13.259], [10.183, 3.921, 10.585], [7.624, 4.59, 7.555], [2.234, 9.662, 10.552], [7.939, 2.762, 11.568], [1.968, 4.519, 11.93], [5.548, 1.756, 10.568], [8.337, 10.475, 7.815], [10.288, 6.881, 9.126], [7.386, 8.302, 8.863], [1.953, 3.957, 9.324], [8.246, 9.547, 10.982], [5.408, 3.419, 7.418], [9.9, 5.67, 8.12], [5.341, 0.022, 13.539], [1.984, 10.4, 16.534], [10.489, 1.35, 7.403], [3.357, 1.663, 6.123], [2.854, 9.454, 12.042], [8.288, 2.269, 6.483], [1.62, 9.289, 13.059], [4.094, 8.464, 11.804], [5.588, 7.426, 13.655], [7.815, 8.083, 10.383], [9.252, 4.658, 5.633], [2.946, 2.609, 7.404], [0.332, 9.541, 5.972], [5.735, 1.451, 14.112], [2.288, 4.052, 7.732], [7.985, 3.82, 6.164], [8.599, 2.178, 9.119], [9.246, 2.599, 10.583], [4.647, 9.438, 7.203], [2.835, 10.405, 9.232], [0.233, 6.815, 5.95], [1.908, 10.267, 7.922], [6.268, 4.406, 8.408], [8.918, 1.454, 7.721], [4.84, 5.424, 5.8], [5.191, 7.311, 12.079], [10.433, 8.205, 8.199], [3.977, 0.316, 12.377], [6.53, 4.108, 9.931], [7.622, 9.087, 7.478], [9.125, 7.134, 10.268], [4.16, 0.255, 6.35], [5.475, 5.844, 8.375], [0.424, 4.904, 15.106], [4.175, 7.852, 6.956], [10.364, 5.351, 6.588], [8.543, 8.26, 6.425], [1.026, 4.237, 6.731], [6.06, 5.15, 15.603], [0.854, 2.623, 17.068], [4.233, 2.712, 5.206], [9.039, 1.866, 16.461], [5.255, 3.833, 5.822], [6.589, 7.445, 11.241], [6.662, 0.674, 22.803], [9.741, 2.522, 18.453], [6.665, 4.173, 22.813], [1.411, 0.671, 22.804], [0.038, 7.643, 19.223], [2.707, 9.414, 22.435], [2.71, 4.842, 17.939], [7.368, 8.034, 14.495], [9.432, 2.421, 21.044], [5.346, 0.542, 19.233], [10.143, 0.68, 19.116], [2.002, 4.237, 14.928], [9.104, 7.673, 22.856], [6.71, 5.92, 20.852], [3.234, 5.344, 13.408], [4.527, 2.766, 17.239], [6.707, 9.423, 20.846], [0.909, 5.96, 18.383], [6.558, 0.921, 17.027], [7.236, 6.155, 15.1], [0.213, 7.854, 16.683], [6.711, 2.43, 20.85], [5.34, 3.529, 12.248], [6.339, 9.634, 17.99], [1.459, 5.917, 20.852], [2.709, 2.417, 22.437], [6.663, 7.674, 22.805], [0.724, 8.044, 14.763], [0.033, 4.281, 19.184], [7.958, 9.42, 22.43], [4.179, 9.416, 21.044], [0.045, 0.671, 21.33], [7.96, 2.419, 22.434], [2.702, 7.05, 14.242], [7.959, 5.92, 22.437], [2.708, 5.915, 22.439], [0.044, 7.67, 21.331], [3.852, 7.667, 22.862], [7.192, 1.885, 15.423], [3.857, 4.166, 22.864], [2.637, 1.223, 15.933], [5.293, 7.668, 21.334], [5.129, 7.815, 19.189], [4.182, 5.918, 21.051], [2.776, 3.236, 16.631], [1.411, 7.667, 22.807], [0.048, 4.171, 21.334], [5.248, 4.209, 19.282], [3.305, 9.02, 19.077], [9.104, 0.668, 22.855], [9.43, 9.421, 21.038], [8.726, 1.112, 14.01], [3.852, 0.662, 22.857], [1.462, 2.427, 20.85], [6.768, 3.712, 15.792], [0.268, 5.238, 16.665], [6.459, 8.77, 16.054], [4.389, 5.867, 18.634], [5.298, 4.17, 21.338], [7.844, 2.933, 18.436], [5.974, 2.41, 18.582], [4.295, 9.743, 14.481], [4.184, 2.42, 21.05], [1.457, 9.418, 20.848], [9.107, 4.168, 22.857], [5.293, 0.668, 21.332], [0.35, 10.353, 16.189], [10.154, 9.278, 18.106], [1.414, 4.17, 22.812], [2.674, 7.23, 18.631], [9.432, 5.92, 21.048], [8.236, 9.196, 18.038], [1.9, 10.111, 18.138], [5.434, 5.824, 16.984], [4.222, 8.08, 15.573], [2.342, 8.994, 15.779], [4.306, 9.408, 17.371], [9.451, 10.298, 12.465], [0.055, 1.847, 15.143], [3.739, 2.259, 11.422], [4.36, 5.966, 11.899], [10.1, 1.37, 11.225], [4.697, 4.937, 14.711]]}, "structure_after_r2SCAN": {"cell_angstrom": [10.5, 10.5, 28.0], "elements": "O O Si O O Si O Si Si O O O Si O O O O O O O O O O Si O O O O O Si Si O Si Si O O O O Si O O O O Si Si O Si Si Si O O Si Si O Si O O O Si O O O Si O Si O O Si O O O Si O O Hf O O O Hf O Hf O O O O O O Hf O O Hf O O O O O Hf O Hf O Hf O Hf O Hf Hf O Hf Hf Hf O Hf O O Hf O O Hf O Hf O Hf O O O O O O O O Hf Hf O Hf O O O O Hf O Hf O O O O O O Po O O Po Po Po O O O", "tags": "101110010000011110111100011001100101111000100010100000101101001000011010121221211211122112111121122211222212222121212122112212211112111222211212111111111111", "positions_angstrom": [[9.386, 8.185, 13.532], [4.267, 9.809, 8.745], [1.132, 4.615, 10.511], [10.108, 3.417, 14.61], [2.969, 1.397, 9.78], [1.011, 0.326, 6.697], [6.202, 9.382, 6.824], [6.364, 2.961, 11.158], [4.406, 6.244, 7.166], [1.91, 1.123, 5.596], [3.037, 5.492, 7.557], [6.726, 3.792, 5.136], [10.164, 8.204, 6.585], [0.966, 6.212, 10.074], [0.417, 5.774, 13.858], [6.701, 9.212, 13.21], [10.153, 3.896, 10.632], [7.624, 4.59, 7.555], [2.256, 9.554, 10.499], [7.901, 2.739, 11.568], [2.092, 4.3, 11.791], [5.567, 1.584, 10.665], [8.337, 10.475, 7.815], [10.288, 6.881, 9.126], [7.386, 8.302, 8.863], [1.874, 3.898, 9.267], [8.154, 9.531, 11.002], [5.408, 3.419, 7.418], [9.9, 5.67, 8.12], [5.398, -0.415, 13.494], [2.212, 9.923, 16.279], [10.489, 1.35, 7.403], [3.357, 1.663, 6.123], [2.942, 9.136, 11.919], [8.288, 2.269, 6.483], [1.728, 8.924, 12.933], [4.145, 8.154, 11.566], [5.575, 6.93, 13.472], [7.825, 8.065, 10.368], [9.252, 4.658, 5.633], [2.946, 2.609, 7.404], [0.332, 9.541, 5.972], [5.832, 1.044, 13.947], [2.288, 4.052, 7.732], [7.985, 3.82, 6.164], [8.599, 2.178, 9.119], [9.237, 2.549, 10.61], [4.647, 9.438, 7.203], [2.833, 10.382, 9.224], [0.233, 6.815, 5.95], [1.908, 10.267, 7.922], [6.268, 4.406, 8.408], [8.918, 1.454, 7.721], [4.84, 5.424, 5.8], [5.236, 7.004, 11.873], [10.433, 8.205, 8.199], [4.047, -0.065, 12.336], [6.408, 3.988, 9.919], [7.622, 9.087, 7.478], [9.182, 7.19, 10.284], [4.16, 0.255, 6.35], [5.475, 5.844, 8.375], [0.724, 4.552, 14.857], [4.175, 7.852, 6.956], [10.364, 5.351, 6.588], [8.543, 8.26, 6.425], [1.026, 4.237, 6.731], [6.29, 4.598, 15.369], [1.178, 2.297, 16.742], [4.233, 2.712, 5.206], [9.31, 1.411, 16.196], [5.255, 3.833, 5.822], [6.681, 7.246, 11.159], [6.955, 0.091, 22.505], [10.024, 1.963, 18.168], [6.958, 3.59, 22.515], [1.704, 0.089, 22.505], [0.417, 7.079, 18.807], [2.999, 8.831, 22.136], [3.137, 4.254, 17.682], [7.5, 7.524, 14.208], [9.725, 1.838, 20.746], [5.587, -0.042, 18.944], [10.397, 0.129, 18.801], [2.208, 3.763, 14.541], [9.396, 7.09, 22.557], [7.003, 5.337, 20.553], [3.55, 4.914, 13.162], [4.881, 2.19, 16.936], [7.0, 8.84, 20.548], [1.353, 5.322, 18.265], [6.87, 0.313, 16.759], [7.339, 5.586, 14.612], [-0.237, 7.664, 16.081], [7.004, 1.847, 20.551], [5.237, 3.397, 12.268], [6.558, 9.0, 17.776], [1.752, 5.335, 20.553], [3.002, 1.834, 22.139], [6.956, 7.092, 22.506], [0.77, 7.618, 14.424], [0.34, 3.695, 18.894], [8.251, 8.837, 22.132], [4.472, 8.833, 20.746], [0.338, 0.088, 21.032], [8.252, 1.836, 22.136], [2.904, 6.562, 13.991], [8.252, 5.337, 22.138], [3.0, 5.332, 22.141], [0.337, 7.087, 21.032], [4.145, 7.084, 22.563], [7.445, 1.341, 15.195], [4.15, 3.583, 22.565], [2.896, 0.746, 15.658], [5.586, 7.085, 21.035], [5.455, 7.31, 18.888], [4.474, 5.335, 20.752], [3.23, 2.798, 16.246], [1.704, 7.084, 22.508], [0.341, 3.588, 21.036], [5.572, 3.627, 18.985], [3.516, 8.505, 18.826], [9.396, 0.085, 22.556], [9.723, 8.839, 20.74], [8.882, 0.633, 13.751], [4.144, 0.079, 22.559], [1.754, 1.844, 20.552], [7.048, 3.186, 15.536], [0.874, 5.146, 16.358], [6.677, 8.097, 15.862], [4.784, 5.331, 18.39], [5.591, 3.587, 21.039], [8.14, 2.371, 18.189], [6.283, 1.818, 18.332], [4.37, 9.252, 14.395], [4.477, 1.837, 20.752], [1.75, 8.836, 20.549], [9.4, 3.586, 22.559], [5.586, 0.085, 21.033], [0.604, 10.044, 15.932], [10.319, 8.732, 17.774], [1.707, 3.587, 22.514], [3.046, 6.661, 18.373], [9.724, 5.338, 20.749], [8.431, 8.664, 18.008], [2.144, 9.615, 17.884], [5.838, 5.358, 16.756], [4.319, 7.543, 15.403], [2.392, 8.395, 15.64], [4.484, 8.864, 17.103], [9.668, 10.008, 12.251], [0.38, 1.52, 14.965], [3.77, 1.907, 11.543], [4.447, 5.678, 11.532], [10.094, 1.308, 11.178], [4.763, 4.314, 14.749]]}, "run_times": ["melt and quench of 2 cells with the learned potential PET-MAD, 64 runs (156 atoms): 1,996 to 5,693 s each on 4 vCPUs (AMD EPYC, Intel Xeon).", "r²SCAN relaxation, 128 runs (156 atoms): 351 to 2,498 s each on 16 vCPUs (AMD EPYC, Intel Xeon).", "HSE06 single point, 4 runs (156 atoms): 860 to 1,402 s each on 16 vCPUs (AMD EPYC, Intel Xeon)."]}